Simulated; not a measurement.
{"series": "Loss of SiH3 from Si(SiH3)ₙH₄₋ₙ as a radical, in the gas", "what_changes": "the number of SiH3 ligands, n", "about": "These values are gathered from the members' own records, and the series may have further members that aren't given here. A pair of members is compared in the methods that have both. The methods disagree on it if two put it in opposite orders, each by more than any stated margin, and it's otherwise too close to tell if one is within that margin. Signs are counted likewise. A percentage is null where the mean size is within the margin. Agreement between methods doesn't show that they're right.", "quantities": [{"quantity": "the reaction's enthalpy at 298 K, in kJ/mol", "methods_and_checks": ["Single points, in Gaussian bases, on PBE0-D3(BJ) structures, with shared vibrational and spin–orbit terms. CCSD(T) is in a triple-zeta basis, with MP2's correction to quadruple zeta. A member may never have been made. The check that follows covers only the members that are marked as within it. On 36 measured main-group bond enthalpies (nearly all to H, halogens or alkyls, and none of them to Ga or In), ωB97M-V is off by a mean of 10 kJ/mol (3.1%), and passes the marks that were set beforehand."], "members": [{"member": "SiH3(SiH3)", "note": "It's within the check.", "ωB97M-V": 323.8, "PBE0-D3(BJ)": 311.1, "r²SCAN-D4": 297.2, "ωB97M(2)": 321.1, "CCSD(T)": 317.1}, {"member": "SiH2(SiH3)2", "note": "It's within the check.", "ωB97M-V": 316.8, "PBE0-D3(BJ)": 305.3, "r²SCAN-D4": 290.9, "ωB97M(2)": 315.4, "CCSD(T)": 311.1}, {"member": "Si(SiH3)4", "note": "It's within the check.", "ωB97M-V": 309.2, "PBE0-D3(BJ)": 298.6, "r²SCAN-D4": 283.1, "ωB97M(2)": 309.0, "CCSD(T)": 303.7}], "agreement": {"margin": 4.0, "all methods": {"on_each_member's_sign": {"agree": 3, "disagree": 0}, "on_each_pair's_order": {"agree": 3, "disagree": 0}}, "PBE0-D3(BJ) against ωB97M-V": {"on_each_member's_sign": {"agree": 3, "disagree": 0}, "on_each_pair's_order": {"agree": 3, "disagree": 0}, "mean_difference": -11.6, "mean_absolute_difference_as_percent_of_the_mean_size": 3.7, "mean_absolute_difference_in_changes_between_members_as_percent_of_their_mean_size": 14.4}, "r²SCAN-D4 against ωB97M-V": {"on_each_member's_sign": {"agree": 3, "disagree": 0}, "on_each_pair's_order": {"agree": 3, "disagree": 0}, "mean_difference": -26.2, "mean_absolute_difference_as_percent_of_the_mean_size": 8.3, "mean_absolute_difference_in_changes_between_members_as_percent_of_their_mean_size": 4.8}, "ωB97M(2) against ωB97M-V": {"on_each_member's_sign": {"agree": 3, "disagree": 0}, "on_each_pair's_order": {"agree": 3, "disagree": 0}, "mean_difference": -1.43, "mean_absolute_difference_as_percent_of_the_mean_size": 0.5, "mean_absolute_difference_in_changes_between_members_as_percent_of_their_mean_size": 17.1}, "CCSD(T) against ωB97M-V": {"on_each_member's_sign": {"agree": 3, "disagree": 0}, "on_each_pair's_order": {"agree": 3, "disagree": 0}, "mean_difference": -5.97, "mean_absolute_difference_as_percent_of_the_mean_size": 1.9, "mean_absolute_difference_in_changes_between_members_as_percent_of_their_mean_size": 8.2}}}, {"quantity": "the length of the bond that breaks, in Å", "methods_and_checks": ["Relaxed in PBE0-D3(BJ), in the DFT code. On 33 measured gas-phase bond lengths, PBE0-D3(BJ) is off by a mean of 0.009 Å (0.5%), and passes the marks that were set beforehand."], "members": [{"member": "SiH3(SiH3)", "PBE0-D3(BJ)": 2.338}, {"member": "SiH2(SiH3)2", "PBE0-D3(BJ)": 2.338}, {"member": "Si(SiH3)4", "PBE0-D3(BJ)": 2.336}]}]}